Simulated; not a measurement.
{"formula": "Ni3Pd", "space_group": "Pmm2", "property": "band gap", "method": {"name": "HSE06, without phonons or spin–orbit coupling", "program": "dft", "known_error": "In our tests HSE06 closed several narrow gaps, of up to 0.3 eV, and an optical one of 0.75 eV. A zero can also be false where the real crystal has a lower symmetry."}, "notes": ["The remaining notes are on the crystal's structure and ground state.", "r²SCAN can give a metal moments that are too large, or that the real one lacks, and can choose the wrong order."], "structure": {"cell": {"a": 2.589, "b": 4.175, "c": 4.392}, "sites": [["Ni", "1a", 0, 0, 0], ["Ni", "1b", 0, 0.5, 0.3301], ["Ni", "1c", 0.5, 0, 0.4869], ["Pd", "1d", 0.5, 0.5, 0.8315]], "relaxed_in": "r²SCAN", "starting_structure": "a calculated one from the Alexandria database"}, "values": {"band_gap_eV": 0.0}, "ground_state": {"method": "r²SCAN", "program": "dft", "energy_above_hull_meV_per_atom": 110, "band_gap_eV": 0.0, "magnetic_order": "ferromagnetic"}, "notes_on_the_results": {"notes": ["Neither spin has a gap at the Fermi level in HSE06.", "HSE06's result is from a start with a U on the d or f orbitals (but none in the result), which ends 28 meV per atom below the usual start, with no atom moved.", "The remaining notes are on the crystal's structure and ground state.", "Another structure of this formula, one built by analogy with a form of Ni₃Pt, in space group Pm-3m, lies 66 meV per atom below the crystal."]}, "run_times": {"this_property": ["HSE06 single point with band energies (4 atoms, 378 k-points, bands at 17 k-points, spin-polarised): 11 min on 16 vCPUs (AMD EPYC).", "HSE06 single point (4 atoms, 378 k-points, spin-polarised): 26 s on 16 vCPUs (AMD EPYC).", "HSE06 single point with band energies (4 atoms, 378 k-points, bands at 17 k-points, spin-polarised): 47 s on 16 vCPUs (AMD EPYC).", "Together these used 3.1 vCPU-hours."]}}